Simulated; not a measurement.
{"material": "amorphous MgZnO₂ on 4H-SiC", "family": "amorphous insulators on GaN and silicon carbide", "design": {"channel": "4H-SiC", "host": "Mg", "guest": "Zn", "share": 0.5, "nitrogen": 0}, "what": "one cell of amorphous MgZnO₂", "formula": "Mg34Zn34O68", "method": "Quenched from the melt with the learned potential PET-MAD, which also gave the vibrations, and relaxed with its cell in r²SCAN (our DFT code). The gap with vibrations is from one snapshot, so its difference from the gap at rest is noisy. A gap is at Γ. It passes over one filled level for every 20 anions, and up to as many empty ones that are spread over fewer than ten atoms. The optical permittivity is from r²SCAN in VASP.", "check_against_measurements": {"summary": "Barriers for holes were compared with 18 photoemission values from three groups, mostly of simple oxides on GaN. A change of insulator within one group's values was 0.63 eV off, against 1.03 eV for predicting no change, but among the metal oxides alone it was hardly better than predicting no change. Barriers for electrons failed the same check (1.6 eV off, no better than no change), and oxynitrides, the interface's own dipole and the other properties are unchecked.", "properties": {"barrier for holes": {"bar": "missed, with an error in a change of 0.63 eV, where 0.5 was allowed and predicting no change gives 1.03", "least_change_taken_as_resolved": "0.65 eV"}}, "failed": {"barrier for electrons": "an error in a change of 1.63 eV, against a bar of 0.50 and 1.60 for predicting no change"}}, "known_limit": "Against 12 measured cases on GaN and SiC, ten of this method's conduction edges were within about 0.8 eV, as often high as low. MgO's was about 3 eV too low, and that of an oxide of Al and Ti 1.5 eV too high. So a change in the barrier for electrons between insulators was no better than predicting none.", "caveats": ["By our own rule, a cell is partly crystallised if its cations' strongest Bragg peak is over half a perfect crystal's. Glassy ones have 0.15 to 0.4 of it, and some lie between.", "The hybrid's gaps of these glasses can miss those of real films by about 2 eV either way. Silica's is 9.9 eV against a measured 8.9 (Afanas'ev and Stesmans, 2000), and MgO's barriers on GaN are 2.3 eV for holes and 0.1 for electrons, against a measured 1.2 and 2.8 (Supardan and colleagues, 2019)."], "quench_ps": 14.7, "partly_crystallised": false, "density_g_cm3": 4.053, "optical_permittivity_zz": 3.441, "gap_ev": {"r2scan": 2.056, "hse06": 3.176, "dielectric_dependent_pbe0": 4.283, "dielectric_dependent_pbe0_with_vibrations": 4.031}, "cations": {"Mg": {"anions_around": 4.235, "median_bond_angstrom": 1.991}, "Zn": {"anions_around": 3.853, "median_bond_angstrom": 1.973}}, "largest_force_left_ev_angstrom": 0.031, "structure_from_learned_potential": {"lattice_angstrom": [[11.943, 0.0, 0.0], [0.0, 11.943, 0.0], [0.0, 0.0, 11.943]], "sites_fractional": [["Mg", 0.3656, 0.7658, 0.1581], ["O", 0.0524, 0.2301, 0.228], ["Zn", 0.8126, 0.4782, 0.9554], ["Zn", 0.7164, 0.984, 0.8267], ["Mg", 0.6459, 0.7955, 0.9385], ["Zn", 0.4974, 0.8691, 0.3752], ["O", 0.17, 0.5775, 0.9682], ["O", 0.0293, 0.5965, 0.6025], ["O", 0.6312, 0.9582, 0.968], ["O", 0.6861, 0.4744, 0.503], ["Zn", 0.8589, 0.2555, 0.9946], ["O", 0.2536, 0.6956, 0.5027], ["Zn", 0.2051, 0.3189, 0.4922], ["Mg", 0.1006, 0.5854, 0.749], ["Mg", 0.6447, 0.7482, 0.2417], ["O", 0.3231, 0.0721, 0.8731], ["Zn", 0.2908, 0.8387, 0.5683], ["Zn", 0.9642, 0.938, 0.4159], ["Mg", 0.734, 0.8269, 0.5638], ["O", 0.1874, 0.9379, 0.663], ["Zn", 0.3286, 0.2054, 0.982], ["Mg", 0.386, 0.2479, 0.6066], ["O", 0.0942, 0.4273, 0.7956], ["O", 0.5843, 0.7807, 0.4964], ["Zn", 0.6997, 0.2947, 0.8217], ["Mg", 0.0921, 0.6903, 0.4953], ["O", 0.395, 0.919, 0.1023], ["Mg", 0.7792, 0.0964, 0.4501], ["Zn", 0.9214, 0.8729, 0.8742], ["O", 0.2865, 0.3353, 0.3341], ["Mg", 0.3717, 0.7313, 0.8085], ["O", 0.9316, 0.9027, 0.03], ["O", 0.1014, 0.4717, 0.1711], ["O", 0.2483, 0.1671, 0.5495], ["O", 0.8392, 0.5783, 0.0851], ["Mg", 0.4825, 0.4405, 0.7544], ["O", 0.8877, 0.3839, 0.6023], ["Zn", 0.1628, 0.8103, 0.7573], ["O", 0.4903, 0.2175, 0.9741], ["O", 0.996, 0.1403, 0.9967], ["O", 0.6181, 0.9164, 0.2653], ["Mg", 0.1353, 0.3638, 0.2838], ["O", 0.4846, 0.5793, 0.6475], ["O", 0.8445, 0.5127, 0.7988], ["O", 0.2515, 0.8142, 0.9038], ["O", 0.809, 0.9302, 0.4569], ["O", 0.3675, 0.6151, 0.0991], ["O", 0.7433, 0.6826, 0.6575], ["Zn", 0.5396, 0.1845, 0.3489], ["Mg", 0.0349, 0.8824, 0.1563], ["Zn", 0.0726, 0.0841, 0.293], ["O", 0.7231, 0.1673, 0.5854], ["O", 0.205, 0.3123, 0.963], ["Zn", 0.8573, 0.673, 0.7795], ["Mg", 0.4915, 0.5696, 0.2388], ["Mg", 0.3225, 0.5758, 0.6015], ["Zn", 0.3744, 0.2534, 0.2237], ["Mg", 0.9371, 0.4678, 0.1668], ["Mg", 0.6067, 0.0854, 0.6607], ["Zn", 0.7797, 0.9299, 0.2832], ["O", 0.8641, 0.2492, 0.8183], ["Zn", 0.5605, 0.9113, 0.1114], ["O", 0.8738, 0.0069, 0.7946], ["Zn", 0.4067, 0.3965, 0.4295], ["O", 0.8149, 0.3718, 0.2459], ["O", 0.3091, 0.4125, 0.5709], ["O", 0.0623, 0.3614, 0.4384], ["Mg", 0.5744, 0.6009, 0.4763], ["Mg", 0.9419, 0.3832, 0.7585], ["O", 0.6305, 0.3811, 0.7071], ["O", 0.3778, 0.3083, 0.7603], ["O", 0.6957, 0.1673, 0.3368], ["Mg", 0.1174, 0.2131, 0.0759], ["Mg", 0.6488, 0.3184, 0.5507], ["O", 0.9442, 0.3891, 0.0147], ["Mg", 0.0937, 0.4351, 0.9782], ["Mg", 0.1189, 0.0656, 0.5831], ["O", 0.532, 0.2837, 0.1974], ["O", 0.2481, 0.6556, 0.7315], ["O", 0.4377, 0.5467, 0.3942], ["O", 0.1655, 0.9638, 0.2135], ["O", 0.9286, 0.9923, 0.2435], ["O", 0.2703, 0.169, 0.127], ["Zn", 0.7687, 0.4882, 0.3659], ["Zn", 0.8424, 0.143, 0.6876], ["O", 0.5292, 0.7095, 0.8597], ["Zn", 0.9184, 0.6996, 0.3092], ["O", 0.235, 0.7294, 0.2554], ["Mg", 0.3291, 0.0084, 0.7232], ["Mg", 0.1874, 0.864, 0.3446], ["O", 0.0432, 0.7249, 0.1065], ["Zn", 0.324, 0.9438, 0.9619], ["Zn", 0.6005, 0.658, 0.7253], ["Zn", 0.316, 0.5234, 0.9704], ["Zn", 0.5259, 0.8516, 0.6267], ["Mg", 0.1684, 0.6178, 0.1495], ["O", 0.6406, 0.1366, 0.816], ["O", 0.9293, 0.1546, 0.4285], ["Mg", 0.8901, 0.0492, 0.0869], ["Mg", 0.9725, 0.4845, 0.5028], ["O", 0.6586, 0.9285, 0.6772], ["Mg", 0.984, 0.1277, 0.8377], ["Zn", 0.1159, 0.7313, 0.962], ["Mg", 0.3136, 0.0294, 0.1936], ["Zn", 0.4639, 0.1751, 0.8186], ["O", 0.4545, 0.479, 0.9136], ["O", 0.3922, 0.8553, 0.6995], ["Zn", 0.7078, 0.5427, 0.1577], ["O", 0.0238, 0.7424, 0.8164], ["Mg", 0.8719, 0.7414, 0.0654], ["O", 0.6554, 0.597, 0.3076], ["Zn", 0.3132, 0.071, 0.4394], ["O", 0.033, 0.7902, 0.3837], ["Mg", 0.6971, 0.2549, 0.1999], ["O", 0.6998, 0.3571, 0.9721], ["O", 0.8118, 0.7767, 0.2226], ["O", 0.4706, 0.7376, 0.2808], ["O", 0.7997, 0.7599, 0.9044], ["O", 0.0126, 0.1551, 0.6696], ["Zn", 0.9723, 0.2585, 0.5423], ["O", 0.4489, 0.1027, 0.6657], ["O", 0.3431, 0.9089, 0.4291], ["O", 0.5019, 0.2761, 0.4868], ["Mg", 0.5137, 0.6146, 0.0051], ["O", 0.403, 0.1022, 0.3127], ["O", 0.1149, 0.0005, 0.4334], ["Mg", 0.6274, 0.1251, 0.9859], ["Zn", 0.9118, 0.2605, 0.311], ["Zn", 0.3358, 0.6698, 0.3651], ["O", 0.5954, 0.7443, 0.0828], ["O", 0.9216, 0.5509, 0.3588], ["Mg", 0.5409, 0.366, 0.0314], ["Zn", 0.7573, 0.4896, 0.6524], ["O", 0.5669, 0.5035, 0.1125], ["O", 0.761, 0.1532, 0.0809], ["Zn", 0.2322, 0.351, 0.8015]]}, "structure_after_r2scan": {"lattice_angstrom": [[11.631, 0.042, 0.015], [0.042, 11.932, -0.134], [0.015, -0.134, 12.215]], "sites_fractional": [["Mg", 0.3648, 0.764, 0.1622], ["O", 0.0558, 0.2343, 0.2366], ["Zn", 0.8227, 0.4835, 0.9428], ["Zn", 0.7149, 0.9801, 0.8302], ["Mg", 0.6445, 0.7946, 0.9444], ["Zn", 0.4994, 0.8677, 0.3775], ["O", 0.1365, 0.5686, 0.9259], ["O", 0.0347, 0.5961, 0.6095], ["O", 0.6297, 0.9591, 0.9719], ["O", 0.6916, 0.4831, 0.4996], ["Zn", 0.8475, 0.258, 0.9916], ["O", 0.2516, 0.6892, 0.4967], ["Zn", 0.212, 0.3293, 0.5062], ["Mg", 0.0982, 0.5743, 0.7554], ["Mg", 0.6375, 0.7381, 0.2446], ["O", 0.3335, 0.0663, 0.8783], ["Zn", 0.2875, 0.8347, 0.5619], ["Zn", 0.9704, 0.9408, 0.4191], ["Mg", 0.7424, 0.8238, 0.5653], ["O", 0.1857, 0.9356, 0.6591], ["Zn", 0.328, 0.2044, 0.9877], ["Mg", 0.3952, 0.2287, 0.6101], ["O", 0.0948, 0.4039, 0.7736], ["O", 0.5917, 0.7798, 0.495], ["Zn", 0.6979, 0.2955, 0.8111], ["Mg", 0.0818, 0.6714, 0.4804], ["O", 0.3964, 0.9194, 0.1061], ["Mg", 0.7814, 0.0934, 0.4513], ["Zn", 0.9218, 0.8764, 0.8849], ["O", 0.2874, 0.347, 0.3527], ["Mg", 0.3686, 0.7368, 0.8067], ["O", 0.9213, 0.9072, 0.0379], ["O", 0.0982, 0.4801, 0.1873], ["O", 0.2493, 0.1728, 0.5499], ["O", 0.8395, 0.5776, 0.0753], ["Mg", 0.4692, 0.4412, 0.7285], ["O", 0.8702, 0.3728, 0.5984], ["Zn", 0.1539, 0.8063, 0.745], ["O", 0.4911, 0.2277, 0.9828], ["O", 0.991, 0.1415, 0.0033], ["O", 0.6194, 0.9138, 0.2667], ["Mg", 0.1317, 0.3732, 0.299], ["O", 0.4867, 0.5895, 0.6424], ["O", 0.8612, 0.5147, 0.7929], ["O", 0.2454, 0.8268, 0.8899], ["O", 0.8115, 0.9282, 0.4579], ["O", 0.326, 0.6492, 0.0515], ["O", 0.7449, 0.6809, 0.6622], ["Zn", 0.5417, 0.1871, 0.3657], ["Mg", 0.036, 0.887, 0.1542], ["Zn", 0.0745, 0.0868, 0.2969], ["O", 0.7293, 0.1614, 0.5893], ["O", 0.1962, 0.2959, 0.9506], ["Zn", 0.8648, 0.6782, 0.7802], ["Mg", 0.5272, 0.4848, 0.2583], ["Mg", 0.3171, 0.5841, 0.6036], ["Zn", 0.3693, 0.2607, 0.2403], ["Mg", 0.9357, 0.4623, 0.1539], ["Mg", 0.6109, 0.0817, 0.6631], ["Zn", 0.7827, 0.9259, 0.284], ["O", 0.8626, 0.2461, 0.8191], ["Zn", 0.5654, 0.9102, 0.1171], ["O", 0.877, 0.0073, 0.8012], ["Zn", 0.4184, 0.3946, 0.4496], ["O", 0.8236, 0.3741, 0.2513], ["O", 0.3243, 0.4178, 0.5899], ["O", 0.0631, 0.3654, 0.4529], ["Mg", 0.5717, 0.6043, 0.494], ["Mg", 0.9356, 0.3712, 0.7453], ["O", 0.6326, 0.3902, 0.7037], ["O", 0.387, 0.2936, 0.7596], ["O", 0.7017, 0.1683, 0.3391], ["Mg", 0.1114, 0.2231, 0.0824], ["Mg", 0.6737, 0.3227, 0.5546], ["O", 0.9472, 0.383, 0.012], ["Mg", 0.086, 0.4183, 0.9417], ["Mg", 0.1235, 0.0663, 0.5846], ["O", 0.5303, 0.3165, 0.2489], ["O", 0.2469, 0.6519, 0.7361], ["O", 0.4523, 0.5383, 0.3964], ["O", 0.1699, 0.963, 0.2177], ["O", 0.9283, 0.9965, 0.2452], ["O", 0.273, 0.1797, 0.1334], ["Zn", 0.7788, 0.497, 0.3633], ["Zn", 0.8485, 0.1293, 0.6898], ["O", 0.5249, 0.7162, 0.864], ["Zn", 0.9149, 0.7042, 0.3139], ["O", 0.2375, 0.7211, 0.2606], ["Mg", 0.3293, 0.9936, 0.7316], ["Mg", 0.1917, 0.8595, 0.3448], ["O", 0.0509, 0.7314, 0.0967], ["Zn", 0.3279, 0.9389, 0.9679], ["Zn", 0.5975, 0.6659, 0.733], ["Zn", 0.2943, 0.5414, 0.9295], ["Zn", 0.5292, 0.8555, 0.6222], ["Mg", 0.167, 0.6216, 0.1503], ["O", 0.6365, 0.136, 0.819], ["O", 0.9345, 0.152, 0.4294], ["Mg", 0.8833, 0.056, 0.094], ["Mg", 0.9645, 0.4824, 0.5196], ["O", 0.6662, 0.9257, 0.68], ["Mg", 0.9865, 0.1307, 0.8458], ["Zn", 0.1249, 0.7315, 0.9557], ["Mg", 0.3161, 0.0359, 0.1948], ["Zn", 0.464, 0.1651, 0.8242], ["O", 0.4409, 0.4914, 0.8885], ["O", 0.3917, 0.8441, 0.6913], ["Zn", 0.6891, 0.5622, 0.1206], ["O", 0.018, 0.7523, 0.8151], ["Mg", 0.875, 0.7411, 0.0646], ["O", 0.6666, 0.5796, 0.2809], ["Zn", 0.3048, 0.0689, 0.4375], ["O", 0.0359, 0.7931, 0.3859], ["Mg", 0.6933, 0.2636, 0.2117], ["O", 0.7, 0.3705, 0.9551], ["O", 0.812, 0.7725, 0.2212], ["O", 0.4706, 0.7391, 0.2829], ["O", 0.7993, 0.7581, 0.9075], ["O", 0.0155, 0.1558, 0.6724], ["Zn", 0.9771, 0.2544, 0.5436], ["O", 0.4487, 0.0832, 0.6649], ["O", 0.3454, 0.9089, 0.4318], ["O", 0.5151, 0.2728, 0.5043], ["Mg", 0.4894, 0.6236, 0.003], ["O", 0.4021, 0.1087, 0.3171], ["O", 0.1245, 0.0056, 0.4331], ["Mg", 0.624, 0.1266, 0.9868], ["Zn", 0.9094, 0.2575, 0.3171], ["Zn", 0.3471, 0.6583, 0.3611], ["O", 0.5958, 0.7371, 0.0838], ["O", 0.9302, 0.5728, 0.3924], ["Mg", 0.5341, 0.3866, 0.9855], ["Zn", 0.7538, 0.5039, 0.6541], ["O", 0.5405, 0.5026, 0.0989], ["O", 0.7508, 0.165, 0.0858], ["Zn", 0.2346, 0.3281, 0.7916]]}, "run_times": ["r²SCAN and HSE06 on the channel's crystal in our DFT code (8 atoms): 8 s on 16 vCPUs (Intel Xeon).", "melt, quench and vibrations of the glass with PET-MAD, 6 runs (136 atoms): 1,378 to 4,436 s each on 4 vCPUs (AMD EPYC, Intel Xeon).", "r²SCAN relaxation of the glass in our DFT code, 6 runs (136 atoms): 295 to 636 s each on 16 vCPUs (AMD EPYC, Intel Xeon).", "levels of the glass in our DFT code, once with HSE06 and twice with dielectric-dependent PBE0, 6 runs (136 atoms): 418 to 1,185 s each on 16 vCPUs (AMD EPYC, Intel Xeon).", "melt and quench of the insulator on the channel with PET-MAD, 10 runs (308 atoms): 1,078 to 2,075 s each on 16 vCPUs (AMD EPYC, Intel Xeon).", "r²SCAN relaxation of the stack in our DFT code, 10 runs (404 atoms): 194 to 737 s each on 16 vCPUs (AMD EPYC, Intel Xeon)."]}